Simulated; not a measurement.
{"fragment": "SiH2I", "formula": "SiH2I", "covered_by": "Cl*, 14 in the cell, or 10.3 a nm²", "face": "C54-TiSi₂(111)", "about": "Part of a network of reactions for the thermal atomic layer deposition of TiSi2 on itself. The slab was cut from the crystal at rev-vdW-DF2's lattice (a = 4.805, b = 8.267, c = 8.541 Å), and is 6.9 Å thick, with its lowest 42% of atoms held and Si outermost. In rev-vdW-DF2 it had the lowest surface energy of 26 endings of 9 low-index faces that aren't polar, each in its smallest cell, at chemical potentials midway between those of the film's equilibria with its two neighbouring solids. In rev-vdW-DF2's tests of this slab with Cl, CO and an adatom, a finer k-mesh than the energies' moved an energy of adsorption by up to 0.01 eV (1.1%), a wider cell (where the site was the same) by 0.006 eV (0.5%), and more held layers by 0.04 eV (3.5%), where the percentages are of those energies' mean size. The film is taken to be this form of the crystal, though it may grow in another, or be amorphous.", "method": "Plane-wave PAW DFT in our DFT code. rev-vdW-DF2 made the structures and vibrations, from starts that learned potentials proposed, and r²SCAN+rVV10, optB88-vdW and RPBE are single points on those structures. optB88-vdW is close kin to rev-vdW-DF2, so their agreement shows little. RPBE has no dispersion, so it binds large fragments too weakly, to the slab and to each other. A star marks what is adsorbed. Energies are electronic, with no zero-point energy unless they say so. PET-MAD ran with D3 dispersion. The slab is Ti24Si48, with its lowest 30 atoms held, in a cell of 1.36 nm² by 25 Å, with a dipole correction. Its k-mesh is 2×2 shifted for structures and 3×3 for energies, which are extrapolated from a Gaussian smearing of 0.2 eV. Each energy had a search for lower electronic states. rev-vdW-DF2's also tested for a magnet, and the other methods have spin only where it found one. In a bond or a structure the slab's atoms are marked (s) and the layer's (l), and z is from the slab's highest atom under the layer alone. Atoms count as bonded within 1.22 times the sum of their covalent radii plus 0.1 Å, and hollows of different stacking aren't told apart. Wavenumbers are with the slab held still, so by the reduced mass the stretch of a bond to one of its atoms is too low, by up to about half where that atom is much the lighter. The layer is held still too, so the stretch of a heavy atom's bond to one of its light atoms can be several times too low. The layer's copies are spectators, and whatever the equation names is added to them. Every structure has that same count, which stay whole on the slab but are arranged anew, and its energy is taken against the layer alone, as its own search arranged it, which needn't be the lowest way. What is added can squeeze the spectators into the rest of a small cell, which can cost more than on a wide face at this coverage. Only a metal atom that is added, bare or in a complex, may bond to spectators, and not if one of its ligands is their like. Any other bond to one counts as another species, and so as another step. Whether such a layer would form, or last at a process's temperature, isn't tested here.", "the_layer_alone_in_rev-vdW-DF2": {"copies_by_their_bonds": {"Cl to 1 Si and 1 Ti": 6, "Cl to 1 Si": 6, "Cl to 1 Si and 2 Ti": 2}, "it_rebuilds_the_face": "It moves atoms of the slab by up to about 1.6 Å."}, "known_errors": ["Against 9 binding energies of H, O and small molecules on Ru, Rh and Ir, derived from measurements, the mean absolute error was 0.33 eV (29% of the mean size) in rev-vdW-DF2, 0.49 (43%) in r²SCAN+rVV10, 0.33 (29%) in optB88-vdW and 0.29 (25%) in RPBE. In rev-vdW-DF2, all of them were too strong. RPBE's error is mostly that of NH₃ and two alkanes, which it binds too weakly or not at all. In rev-vdW-DF2, 7 differences between them of over 0.2 eV (0.61 on average) were 25% off, and 100% had the right sign. So rev-vdW-DF2 missed our pass mark (0.2 eV and 25%, with differences under 50% off and 85% right in sign). Trends between faces are barely tested. No measured case had a halogen, a precursor or a large ligand, or was on Mo or a compound.", "That check is of clean faces. Among spectators only two values were checked, water's binding among O on Ru and CO's barrier to burning among O on Rh (with 0.44 of a layer, against the measured 0.5), and the mean absolute error was 0.18 eV (20% of the mean size) in rev-vdW-DF2, 0.33 (37%) in r²SCAN+rVV10, 0.18 (21%) in optB88-vdW and 0.27 (30%) in RPBE. These are too few for a pass.", "A lower arrangement may exist. A fragment that is no step's reactant has seldom had such a start.", "Of 161 random states and tops on covered faces, a search twice as long from another seed found one lower by over 0.1 eV for 29 (18%), by 1.12 eV at most, and only a higher one for 25. It found one for 1 of the 2 that had none.", "In 14 random cases with no spin in the narrower cells, VASP's r²SCAN+rVV10 gave the saddles' heights over their two ends within 0.008 eV of this program's on average (1.0% of their mean size), and 0.04 eV at worst."], "search": "The learned potential PET-MAD relaxed 68 starts, and then 32 changes to the lowest. Some were set aside, as a spectator rose out of contact with the slab (18 starts); one of the slab's atoms left its site (15 starts); it bonded to a spectator (8 starts); it broke up (1 start). Another learned potential relaxed the lowest again. DFT relaxed 3 of the proposed structures.", "reaction": "SiH4(g) + HI(g) → SiH2I* + 1.5 H2(g)", "its_energy_eV": {"covered": {"rev-vdW-DF2": -0.81, "r²SCAN+rVV10": -0.77, "optB88-vdW": -0.92, "RPBE": 0.15, "range": "1.07 eV, 162% of their mean size (0.15 eV without RPBE)", "signs": "differ, but only by RPBE's"}, "clean": {"rev-vdW-DF2": -1.49, "r²SCAN+rVV10": -1.47, "optB88-vdW": -1.46, "RPBE": -0.79}}, "rise_from_the_clean_face_eV": {"rev-vdW-DF2": 0.68, "r²SCAN+rVV10": 0.69, "optB88-vdW": 0.54, "RPBE": 0.94, "range": "0.40 eV, 56% of their mean size (0.15 eV without RPBE)", "signs": "agree"}, "in_rev-vdW-DF2": {"bonded": "Si to 1 Si", "bonded_on_the_clean_face": "Si to 1 Si and 1 Ti; I to 1 Si", "bonds_to_the_slab_Å": {"Si1–Si(s)": [2.42]}, "own_bonds_Å": {"Si1–H2": 1.49, "Si1–H3": 1.49, "Si1–I4": 2.46}, "bader_charge_e": 0.16, "bader_charges_e": {"Si1": 1.86, "H2": -0.62, "H3": -0.61, "I4": -0.47}, "work_function_eV": {"the_layer_alone": 5.4, "with_it": 5.39}, "wavenumbers_cm-1": "24 43 63 145 226 361 449 651 734 876 2157 2181", "to_the_nearest_spectators_Å": ["Si1–Cl(l) 3.16", "Si1–Cl(l) 3.41", "H3–Cl(l) 3.50"], "structure_Å": "Si1 0.00 0.00 2.10; H2 0.73 -1.30 2.13; H3 0.82 1.08 2.70; I4 -1.96 -0.40 3.52; Si(s) -0.33 0.55 -0.24; Cl(l) 2.72 0.23 0.51; Cl(l) -1.02 3.25 2.00; Cl(l) 3.47 3.11 1.63"}, "notes_on_the_results": {"doubts": ["SiH2I*, with the layer, moves an atom of the slab by about 2.11 Å, so it doesn't simply lie on the face as that was cut."]}, "run_times": ["a search for a fragment's layers with the learned potential PET-MAD (96 atoms): 2,036 s on 16 vCPUs (AMD EPYC).", "anneals by molecular dynamics, and relaxations with a learned potential, and not DFT (86 atoms): 77 s on one shared H100.", "relaxations with a learned potential, and not DFT, 2 runs (86 to 90 atoms): 1 to 2 s each on one shared H100.", "rev-vdW-DF2 relaxation of a slab in our DFT code, 8 runs (86 to 90 atoms): 72 to 320 s each on 16 vCPUs (AMD EPYC, Intel Xeon).", "rev-vdW-DF2 single point on a slab in our DFT code, with a search for lower electronic states, 6 runs (86 to 90 atoms): 26 to 459 s each on 16 vCPUs (AMD EPYC, Intel Xeon).", "a search for a fragment's poses with the learned potential PET-MAD (76 atoms): 209 s on 16 vCPUs (AMD EPYC).", "a search for a fragment's poses among spectators with the learned potential PET-MAD (90 atoms): 580 s on 16 vCPUs (AMD EPYC).", "r²SCAN+rVV10 single point on a slab in our DFT code, with a search for lower electronic states, 3 runs (86 to 90 atoms): 141 to 256 s each on 16 vCPUs (AMD EPYC).", "optB88-vdW single point on a slab in our DFT code, with a search for lower electronic states, 3 runs (86 to 90 atoms): 53 to 164 s each on 16 vCPUs (AMD EPYC, Intel Xeon).", "RPBE single point on a slab in our DFT code, with a search for lower electronic states, 3 runs (86 to 90 atoms): 42 to 49 s each on 16 vCPUs (AMD EPYC).", "rev-vdW-DF2 force constants of an adsorbate by finite differences in our DFT code (90 atoms): 553 s on 16 vCPUs (Intel Xeon)."]}